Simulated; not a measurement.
{"fragment": "CoH(PF3)3", "formula": "CoP3HF9", "covered_by": "Si*, 24 in the cell, or 15.4 a nm²", "face": "CoSi(100)", "about": "Part of a network of reactions for the thermal atomic layer deposition of CoSi on itself. The slab was cut from the crystal at rev-vdW-DF2's lattice (a = 4.419 Å), and is 7.5 Å thick, with its lowest 50% of atoms held and Co and Si outermost. In rev-vdW-DF2 it had the lowest surface energy, by only 1 to 3%, of 29 endings of 6 low-index faces that aren't polar, each in its smallest cell, at chemical potentials midway between those of the film's equilibria with its two neighbouring solids. In rev-vdW-DF2's tests of this slab with Cl, CO and an adatom, a finer k-mesh than the energies' moved an energy of adsorption by up to 0.008 eV (0.5%), a wider cell (where the site was the same) by 0.005 eV (0.3%), and more held layers by 0.01 eV (0.7%), where the percentages are of those energies' mean size. The clean slab has no moment in rev-vdW-DF2, but r²SCAN+rVV10 has a magnetic state that is 20 meV an atom lower, which isn't used.", "method": "Plane-wave PAW DFT in our DFT code. rev-vdW-DF2 made the structures and vibrations, from starts that learned potentials proposed, and r²SCAN+rVV10, optB88-vdW and RPBE are single points on those structures. optB88-vdW is close kin to rev-vdW-DF2, so their agreement shows little. RPBE has no dispersion, so it binds large fragments too weakly, to the slab and to each other. A star marks what is adsorbed. Energies are electronic, with no zero-point energy unless they say so. PET-MAD ran with D3 dispersion. The slab is Co64Si64, with its lowest 64 atoms held, in a cell of 1.56 nm² by 27.5 Å, with a dipole correction. Its k-mesh is 2×2 shifted for structures and 2×2 shifted for energies, which are extrapolated from a Gaussian smearing of 0.2 eV. Each energy had a search for lower electronic states. rev-vdW-DF2's also tested for a magnet, and the other methods have spin only where it found one. In a bond or a structure the slab's atoms are marked (s) and the layer's (l), and z is from the slab's highest atom under the layer alone. Atoms count as bonded within 1.22 times the sum of their covalent radii plus 0.1 Å, and hollows of different stacking aren't told apart. Wavenumbers are with the slab held still, so by the reduced mass the stretch of a bond to one of its atoms is too low, by up to about half where that atom is much the lighter. The layer is held still too, so the stretch of a heavy atom's bond to one of its light atoms can be several times too low. The layer serves as the surface. Its atoms stay near their places in the lowest arrangement found in which all touch the slab, and none of the slab's moves by over about 1.8 Å. Each energy is taken against that layer alone. Whatever the equation names is added to the whole layer. Whether such a layer would form, or last at a process's temperature, isn't tested here.", "the_layer_alone_in_rev-vdW-DF2": {"copies_by_their_bonds": {"Si to 1 Co and 1 Si": 12, "Si to 1 Co and 2 Si": 6, "Si to 1 Co": 4, "Si to 2 Co and 2 Si": 2}, "contacts_of_bonding_length_between_copies": {"Si–Si": 36}}, "known_errors": ["Against 9 binding energies of H, O and small molecules on Ru, Rh and Ir, derived from measurements, the mean absolute error was 0.33 eV (29% of the mean size) in rev-vdW-DF2, 0.49 (43%) in r²SCAN+rVV10, 0.33 (29%) in optB88-vdW and 0.29 (25%) in RPBE. In rev-vdW-DF2, all of them were too strong. RPBE's error is mostly that of NH₃ and two alkanes, which it binds too weakly or not at all. In rev-vdW-DF2, 7 differences between them of over 0.2 eV (0.61 on average) were 25% off, and 100% had the right sign. So rev-vdW-DF2 missed our pass mark (0.2 eV and 25%, with differences under 50% off and 85% right in sign). Trends between faces are barely tested. No measured case had a halogen, a precursor or a large ligand, or was on Mo or a compound.", "In all 26 whole reactions that were checked against tabulated enthalpies (of metal halides, carbonyls and RuO₄), all four methods put the way from the gaseous precursor to the film too far uphill, by a mean 1.6 to 1.9 eV a molecule (47% to 57% of the mean size). Their spread doesn't show this error, and how it's shared among the steps is unknown.", "That check is of clean faces. Among spectators only two values were checked, water's binding among O on Ru and CO's barrier to burning among O on Rh (with 0.44 of a layer, against the measured 0.5), and the mean absolute error was 0.18 eV (20% of the mean size) in rev-vdW-DF2, 0.33 (37%) in r²SCAN+rVV10, 0.18 (21%) in optB88-vdW and 0.27 (30%) in RPBE. These are too few for a pass.", "A lower arrangement may exist. A fragment that is no step's reactant has seldom had such a start.", "Of 161 random states and tops on covered faces, a search twice as long from another seed found one lower by over 0.1 eV for 29 (18%), by 1.12 eV at most, and only a higher one for 25. It found one for 1 of the 2 that had none.", "In 14 random cases with no spin in the narrower cells, VASP's r²SCAN+rVV10 gave the saddles' heights over their two ends within 0.008 eV of this program's on average (1.0% of their mean size), and 0.04 eV at worst."], "search": "The learned potential PET-MAD relaxed 112 starts, and then 96 changes to the lowest. Another learned potential relaxed the lowest again, with more starts. DFT relaxed 4 of the proposed structures.", "reaction": "Co(solid) + 9 HF(g) + 3 PH3(g) → CoH(PF3)3* + 8.5 H2(g)", "its_energy_eV": {"covered": {"rev-vdW-DF2": -7.25, "r²SCAN+rVV10": -7.84, "optB88-vdW": -7.7, "RPBE": -4.3, "range": "3.54 eV, 52% of their mean size (0.59 eV without RPBE)", "signs": "agree"}, "clean": {"rev-vdW-DF2": -7.73, "r²SCAN+rVV10": -8.51, "optB88-vdW": -8.19, "RPBE": -4.67}}, "rise_from_the_clean_face_eV": {"rev-vdW-DF2": 0.48, "r²SCAN+rVV10": 0.66, "optB88-vdW": 0.5, "RPBE": 0.37, "range": "0.29 eV, 58% of their mean size (0.18 eV without RPBE)", "signs": "agree"}, "in_rev-vdW-DF2": {"bonded": "Co to 2 Si", "bonded_on_the_clean_face": "Co to 2 Co and 1 Si; P to 1 Co; H to 1 Co", "bonds_to_the_slab_Å": {"Co1–Si(l)": [2.36, 2.4]}, "own_bonds_Å": {"Co1–P3": 2.08, "F2–P3": 1.58, "P3–F4": 1.58, "P3–F5": 1.58, "Co1–P7": 2.1, "F6–P7": 1.58, "P7–F8": 1.58, "P7–F9": 1.58, "Co1–P11": 2.09, "F10–P11": 1.58, "P11–F12": 1.58, "P11–F13": 1.58, "Co1–H14": 1.55}, "bader_charge_e": -0.45, "bader_charges_e": {"Co1": -0.16, "F2": -0.81, "P3": 2.36, "F4": -0.8, "F5": -0.79, "F6": -0.81, "P7": 2.33, "F8": -0.81, "F9": -0.79, "F10": -0.8, "P11": 2.37, "F12": -0.79, "F13": -0.81}, "work_function_eV": {"the_layer_alone": 4.55, "with_it": 4.75}, "wavenumbers_cm-1": "22 33 40 43 53 57 64 68 81 89 98 133 181 191 197 211 215 217 314 319 328 343 346 354 371 372 384 487 488 497 679 713 786 791 805 809 812 822 826 834 863 1394", "structure_Å": "Co1 0.00 0.00 4.00; F2 -2.69 -1.54 4.77; P3 -1.12 -1.46 4.96; F4 -0.78 -2.98 4.71; F5 -1.12 -1.51 6.54; F6 -0.55 3.14 4.61; P7 -0.92 1.64 4.93; F8 -2.50 1.78 4.93; F9 -0.74 1.73 6.49; F10 2.43 -1.44 5.40; P11 1.76 -0.04 5.12; F12 1.75 0.47 6.62; F13 3.06 0.73 4.66; H14 0.65 -1.16 3.19; Si(l) -1.23 -0.15 1.94; Si(l) 0.96 0.89 2.03"}, "doubts": ["Some of these results are doubtful; see the notes after them."], "notes_on_the_results": {"doubts": ["CoH(PF3)3* on the clean face has a moment, but r²SCAN+rVV10 would make the whole slab a magnet. So that method ran without spin, and its energy includes rev-vdW-DF2's change with spin, of -0.00 eV.", "The layer itself may not last. In rev-vdW-DF2 a structure of it in which a copy rose out of contact with the slab lay 0.13 eV lower, and was set aside."]}, "run_times": ["a search for a fragment's layers with the learned potential PET-MAD (160 atoms): 7,965 s on 16 vCPUs (AMD EPYC).", "anneals by molecular dynamics, and relaxations with a learned potential, and not DFT (152 atoms): 107 s on one shared H100.", "relaxations with a learned potential, and not DFT, 2 runs (152 to 166 atoms): 2 to 63 s each on one shared H100.", "rev-vdW-DF2 relaxation of a slab in our DFT code, 8 runs (152 to 166 atoms): 182 to 1,057 s each on 16 vCPUs (AMD EPYC, Intel Xeon).", "rev-vdW-DF2 single point on a slab in our DFT code, with a search for lower electronic states, 4 runs (152 to 166 atoms): 63 to 1,653 s each on 16 vCPUs (AMD EPYC, Intel Xeon).", "a search for a fragment's poses with the learned potential PET-MAD (166 atoms): 1,644 s on 16 vCPUs (Intel Xeon).", "r²SCAN+rVV10 single point on a slab in our DFT code, with a search for lower electronic states, 2 runs (152 to 166 atoms): 287 to 882 s each on 16 vCPUs (AMD EPYC, Intel Xeon).", "optB88-vdW single point on a slab in our DFT code, with a search for lower electronic states, 2 runs (152 to 166 atoms): 55 to 112 s each on 16 vCPUs (AMD EPYC, Intel Xeon).", "RPBE single point on a slab in our DFT code, with a search for lower electronic states, 2 runs (152 to 166 atoms): 45 to 63 s each on 16 vCPUs (AMD EPYC, Intel Xeon).", "rev-vdW-DF2 force constants of an adsorbate by finite differences in our DFT code, 3 runs (166 atoms): 1,317 to 1,909 s each on 16 vCPUs (AMD EPYC, Intel Xeon)."]}